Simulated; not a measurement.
{"formula": "K2PtBr4", "space_group": "P4/mmm", "property": "effective masses", "method": {"name": "r²SCAN+rVV10 without spin–orbit coupling or phonons, as the bare bands' conductivity masses, averaged over each edge's carriers at 300 K", "program": "The DFT code and BoltzTraP2 26.3.1", "known_error": "We have no test on bands as narrow as its holes', whose masses depend strongly on the functional, and whose real carriers often hop as small polarons, while in our tests the electrons' masses of 12 semiconductors were 8% off HSE06's."}, "notes": ["A carrier's mass is the harmonic mean over directions.", "The distance to the next band is the least at one k-point, among the states within 0.1 eV of the edge.", "Spin–orbit coupling on its heavy atoms can change the masses markedly.", "The remaining notes are on the crystal's structure and ground state.", "In our tests on compounds of Rh, Ir, Pd, Pt or Au with oxygen or a halogen, the gap in r²SCAN+rVV10 was typically 30 to 50% narrower than HSE06's, which may itself be too wide.", "With spin–orbit coupling a gap in r²SCAN+rVV10 is usually too narrow, so it needn't be nearer the real one than the gap without."], "caution": "Some of these results are doubtful; see the notes after them.", "values": {"electron_mass_mₑ": 0.7, "electron_masses_by_direction_mₑ": {"in the ab plane": 0.49, "along c": 4.7}, "electron_density_of_states_mass_mₑ": 1.0, "effective_density_of_conduction_states_at_300_K_per_cm3": 2.5e+19, "conduction_bottom_at": "M", "distance_to_the_next_conduction_band_eV": 3.71, "hole_mass_mₑ": 4.0, "hole_masses_by_direction_mₑ": {"in the ab plane": 8.3, "along c": 1.9}, "hole_density_of_states_mass_mₑ": 6.9, "effective_density_of_valence_states_at_300_K_per_cm3": 4.6e+20, "valence_top_at": "X", "distance_to_the_next_valence_band_eV": 0.0}, "structure": {"cell": {"a": 7.329, "c": 4.235}, "sites": [["K", "2e", 0, 0.5, 0.5], ["Pt", "1a", 0, 0, 0], ["Br", "4j", 0.2364, 0.2364, 0]], "relaxed_in": "r²SCAN+rVV10", "starting_structure": "a calculated one from the Materials Project"}, "ground_state": {"method": "r²SCAN+rVV10", "program": "dft", "energy_above_hull_meV_per_atom": 36, "magnetic_order": "none"}, "notes_on_the_results": {"notes": ["With spin–orbit coupling the valence top is at M, so the holes' masses may differ from these."]}, "run_times": {"this_property": ["r²SCAN+rVV10 single point with band energies, 2 runs (7 atoms, 48 k-points): 11 s (bands at 36 k-points) and 12 s (bands at 30 k-points) on 4 vCPUs (AMD EPYC).", "r²SCAN+rVV10 single point with band energies, 4 runs (7 atoms, 48 k-points): from 7 s (bands at 172 k-points) to 11 s (bands at 320 k-points) on 16 vCPUs (AMD EPYC), summing to 36 s.", "BoltzTraP2, band interpolation and Boltzmann transport (7 atoms, 5 bands, 447 irreducible k-points): 10 s on 4 vCPUs (Intel Xeon).", "Together these used 12 vCPU-minutes."]}}